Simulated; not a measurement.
{"material": "Zn₀.₉₃₇₅Cd₀.₀₆₂₅S/GaAs₀.₃₁₂₅P₀.₆₈₇₅ on Al₀.₉₃₇₅Ga₀.₀₆₂₅P(110)", "family": "junctions between semiconductors of different families", "design": {"substrate": "Al0.9375Ga0.0625P", "face": "110", "first": "Zn0.9375Cd0.0625S", "second": "GaAs0.3125P0.6875"}, "junction": "Zn₀.₉₃₇₅Cd₀.₀₆₂₅S/GaAs₀.₃₁₂₅P₀.₆₈₇₅ on Al₀.₉₃₇₅Ga₀.₀₆₂₅P(110)", "substrate": "Al0.9375Ga0.0625P", "face": "110", "method": "VASP. Each layer is strained to the substrate's lattice and relaxed in r²SCAN+rVV10. Its band edges are HSE06's, plus the shift that spin–orbit coupling gives the valence edge in r²SCAN. A superlattice of the two, relaxed in r²SCAN, lines them up. An alloy's conduction edge is the centre of its lowest unfolded valley. Its valence edge comes from the centre of its cell's three top levels, split again by the standard three-band formula, with its parents' calculated splitting under this strain and the cell's own strength of spin–orbit coupling.", "check_against_measurements": {"summary": "Against 14 measured junctions between families, the barrier for holes missed by 0.38 eV on average and by up to 0.75. Ten have germanium or its tin alloy as one side, six of them from one laboratory, and all ten steps came out too large in size. Only two join a III–V to a II–VI, and both came out about 0.2 eV too small. The other two, with silicon and copper chloride, came out 0.6 eV too small, and silicon-rich layers were left out of these rules after that was seen. Ten were measured on (001), where the offset depends on the interface's make-up, and all were calculated on (110). Barriers for electrons missed by 0.34 on average, their changes were no better than predicting none, and the gaps weren't scored.", "properties": {"barrier for holes": {"bar": "missed, with values 0.38 eV off on average against a bar of 0.34, though its error in a change is 0.17 where predicting no change has 0.49", "least_change_taken_as_resolved": "0.65 eV"}}, "failed": {"barrier for electrons": "an error in a change of 0.34 eV, against a bar of 0.17 and 0.33 for predicting no change"}}, "limits": "The atoms are at rest and the interfaces abrupt. Each layer is taken as coherent and uniform, whether or not it could be grown so. This method's gaps are mostly too small, by up to about 0.3 eV in cubic III–V compounds, 0.5 in cubic II–VI ones and 0.9 in ZnO, so it can close a narrow gap that is really open. Real interfaces between families mix and dope each other, which is left out. Against the centre of the top levels in cells of 256 atoms, in r²SCAN without spin–orbit coupling, an alloy's valence edge was mostly within 0.04 eV, but up to 0.12 too low in alloys of very unlike anions, whose highest, partly localised level lay up to 0.18 above it. The small cell also mixes the valleys, so the conduction edge can lie 0.3 eV above the cell's lowest level, and is then uncertain by about 0.1.", "definition": "A barrier is the step in energy that a carrier meets in passing from the first layer into the second, as the mean of the superlattice's two interfaces. For electrons it is the second layer's conduction edge less the first's, and for holes the first layer's valence edge less the second's.", "barriers_eV": {"HSE06": {"electrons": 0.14, "holes": -1.258}, "HSE06 with spin–orbit coupling": {"electrons": 0.14, "holes": -1.301}}, "alignment_as_calculated": "of type II, with electrons in the first layer and holes in the second, whose edges lie 1.83 eV apart, though its smaller barrier is near enough to zero for the method's error to change the type", "first_layer": {"material": "Zn0.9375Cd0.0625S", "cell": "one special quasirandom structure of 32 atoms", "unstrained_a_by_Vegards_law_A": 5.402, "mean_strain_in_plane_percent": 1.11, "strain_along_growth_axis_percent": -0.88, "mean_tensile_stress_in_plane_GPa": 1.6, "mean_bond_lengths_A": {"Cd–S": 2.498, "Zn–S": 2.341}, "band_gap_eV": {"HSE06": 3.137, "HSE06 with spin–orbit coupling": 3.13}, "HSE06_valleys_above_conduction_edge_eV": {"Γ": [0.0], "X": [1.13, 1.13, 1.14], "L": [1.2, 1.2, 1.35, 1.35], "Δ": [1.28, 1.28, 1.28]}, "splitting_of_top_two_valence_bands_from_its_parents_under_this_strain_eV": 0.089, "small_cells_own_highest_level_above_the_valence_edge_eV": 0.003, "structure_before_relaxing": {"cell_A": [[7.724, 0.0, 0.0], [0.0, 10.924, 0.0], [0.0, 0.0, 7.589]], "symbols": ["Zn", "S", "Zn", "S", "Zn", "S", "Zn", "S", "Zn", "S", "Zn", "S", "Zn", "S", "Zn", "S", "Zn", "S", "Zn", "S", "Zn", "S", "Zn", "S", "Zn", "S", "Zn", "S", "Zn", "S", "Cd", "S"], "positions_A": [[0.0, 0.0, 0.949], [0.0, 1.366, 2.846], [1.931, 2.731, 2.846], [1.931, 4.096, 0.949], [0.0, 0.0, 4.743], [0.0, 1.366, 6.64], [1.931, 2.731, 6.64], [1.931, 4.096, 4.743], [0.0, 5.462, 0.949], [0.0, 6.828, 2.846], [1.931, 8.193, 2.846], [1.931, 9.558, 0.949], [0.0, 5.462, 4.743], [0.0, 6.828, 6.64], [1.931, 8.193, 6.64], [1.931, 9.558, 4.743], [3.862, 0.0, 0.949], [3.862, 1.366, 2.846], [5.793, 2.731, 2.846], [5.793, 4.096, 0.949], [3.862, 0.0, 4.743], [3.862, 1.366, 6.64], [5.793, 2.731, 6.64], [5.793, 4.096, 4.743], [3.862, 5.462, 0.949], [3.862, 6.828, 2.846], [5.793, 8.193, 2.846], [5.793, 9.558, 0.949], [3.862, 5.462, 4.743], [3.862, 6.828, 6.64], [5.793, 8.193, 6.64], [5.793, 9.558, 4.743]]}, "structure_after_relaxing": {"cell_A": [[7.724, 0.0, 0.0], [0.0, 10.924, 0.0], [0.0, 0.0, 7.572]], "symbols": ["Zn", "S", "Zn", "S", "Zn", "S", "Zn", "S", "Zn", "S", "Zn", "S", "Zn", "S", "Zn", "S", "Zn", "S", "Zn", "S", "Zn", "S", "Zn", "S", "Zn", "S", "Zn", "S", "Zn", "S", "Cd", "S"], "positions_A": [[0.021, 0.024, 0.955], [0.011, 1.399, 2.84], [1.931, 2.715, 2.84], [1.931, 4.078, 0.962], [0.021, 0.024, 4.724], [0.003, 1.384, 6.626], [1.931, 2.726, 6.626], [1.931, 4.078, 4.717], [0.013, 5.42, 0.973], [-0.004, 6.839, 2.84], [1.931, 8.187, 2.84], [1.931, 9.571, 0.943], [0.013, 5.42, 4.706], [0.112, 6.728, 6.626], [1.931, 8.183, 6.626], [1.931, 9.571, 4.736], [3.841, 0.024, 0.955], [3.851, 1.399, 2.84], [5.793, 2.719, 2.84], [5.793, 4.101, 0.951], [3.841, 0.024, 4.724], [3.859, 1.384, 6.626], [5.793, 2.725, 6.626], [5.793, 4.101, 4.728], [3.849, 5.42, 0.973], [3.866, 6.839, 2.84], [5.793, 8.192, 2.84], [5.793, 9.673, 1.046], [3.849, 5.42, 4.706], [3.75, 6.728, 6.626], [5.793, 8.167, 6.626], [5.793, 9.673, 4.633]]}}, "second_layer": {"material": "GaAs0.3125P0.6875", "cell": "one special quasirandom structure of 32 atoms", "unstrained_a_by_Vegards_law_A": 5.503, "mean_strain_in_plane_percent": -0.75, "strain_along_growth_axis_percent": 0.37, "mean_tensile_stress_in_plane_GPa": -1.4, "mean_bond_lengths_A": {"Ga–As": 2.417, "Ga–P": 2.355}, "band_gap_eV": {"HSE06": 2.019, "HSE06 with spin–orbit coupling": 1.969}, "HSE06_valleys_above_conduction_edge_eV": {"Δ": [0.08, 0.08, 0.0], "X": [0.09, 0.09, 0.01], "L": [0.26, 0.26, 0.15, 0.15], "Γ": [0.38]}, "splitting_of_top_two_valence_bands_from_its_parents_under_this_strain_eV": 0.051, "small_cells_own_highest_level_above_the_valence_edge_eV": 0.0, "structure_before_relaxing": {"cell_A": [[7.724, 0.0, 0.0], [0.0, 10.924, 0.0], [0.0, 0.0, 7.817]], "symbols": ["Ga", "As", "Ga", "As", "Ga", "P", "Ga", "P", "Ga", "P", "Ga", "P", "Ga", "P", "Ga", "P", "Ga", "P", "Ga", "As", "Ga", "P", "Ga", "As", "Ga", "As", "Ga", "P", "Ga", "P", "Ga", "P"], "positions_A": [[0.0, 0.0, 0.977], [0.0, 1.366, 2.932], [1.931, 2.731, 2.932], [1.931, 4.096, 0.977], [0.0, 0.0, 4.886], [0.0, 1.366, 6.84], [1.931, 2.731, 6.84], [1.931, 4.096, 4.886], [0.0, 5.462, 0.977], [0.0, 6.828, 2.932], [1.931, 8.193, 2.932], [1.931, 9.558, 0.977], [0.0, 5.462, 4.886], [0.0, 6.828, 6.84], [1.931, 8.193, 6.84], [1.931, 9.558, 4.886], [3.862, 0.0, 0.977], [3.862, 1.366, 2.932], [5.793, 2.731, 2.932], [5.793, 4.096, 0.977], [3.862, 0.0, 4.886], [3.862, 1.366, 6.84], [5.793, 2.731, 6.84], [5.793, 4.096, 4.886], [3.862, 5.462, 0.977], [3.862, 6.828, 2.932], [5.793, 8.193, 2.932], [5.793, 9.558, 0.977], [3.862, 5.462, 4.886], [3.862, 6.828, 6.84], [5.793, 8.193, 6.84], [5.793, 9.558, 4.886]]}, "structure_after_relaxing": {"cell_A": [[7.724, 0.0, 0.0], [0.0, 10.924, 0.0], [0.0, 0.0, 7.811]], "symbols": ["Ga", "As", "Ga", "As", "Ga", "P", "Ga", "P", "Ga", "P", "Ga", "P", "Ga", "P", "Ga", "P", "Ga", "P", "Ga", "As", "Ga", "P", "Ga", "As", "Ga", "As", "Ga", "P", "Ga", "P", "Ga", "P"], "positions_A": [[0.008, -0.035, 0.926], [0.008, 1.326, 2.936], [1.973, 2.736, 2.976], [1.929, 4.089, 0.963], [-0.0, -0.046, 4.932], [0.009, 1.326, 6.827], [1.926, 2.688, 6.791], [1.928, 4.095, 4.899], [0.003, 5.542, 0.976], [0.007, 6.86, 2.937], [1.891, 8.254, 2.929], [1.933, 9.553, 0.962], [0.041, 5.506, 4.884], [0.006, 6.859, 6.828], [1.936, 8.209, 6.835], [1.932, 9.554, 4.896], [3.853, -0.006, 0.975], [3.852, 1.326, 2.937], [5.749, 2.697, 2.931], [5.796, 4.092, 0.961], [3.862, -0.017, 4.884], [3.854, 1.327, 6.828], [5.799, 2.649, 6.832], [5.796, 4.092, 4.897], [3.86, 5.514, 0.923], [3.857, 6.854, 2.937], [5.835, 8.246, 2.935], [5.792, 9.557, 0.962], [3.821, 5.475, 4.934], [3.856, 6.861, 6.826], [5.789, 8.201, 6.829], [5.792, 9.554, 4.896]]}}, "superlattice_before_relaxing": {"cell_A": [[7.724, 0.0, 0.0], [0.0, 10.924, 0.0], [0.0, 0.0, 30.767]], "symbols": ["Zn", "S", "Zn", "S", "Zn", "S", "Zn", "S", "Zn", "S", "Zn", "S", "Zn", "S", "Zn", "S", "Zn", "S", "Zn", "S", "Zn", "S", "Zn", "S", "Zn", "S", "Zn", "S", "Zn", "S", "Cd", "S", "Zn", "S", "Zn", "S", "Zn", "S", "Zn", "S", "Zn", "S", "Zn", "S", "Zn", "S", "Zn", "S", "Zn", "S", "Zn", "S", "Zn", "S", "Zn", "S", "Zn", "S", "Zn", "S", "Zn", "S", "Cd", "S", "Ga", "As", "Ga", "As", "Ga", "P", "Ga", "P", "Ga", "P", "Ga", "P", "Ga", "P", "Ga", "P", "Ga", "P", "Ga", "As", "Ga", "P", "Ga", "As", "Ga", "As", "Ga", "P", "Ga", "P", "Ga", "P", "Ga", "As", "Ga", "As", "Ga", "P", "Ga", "P", "Ga", "P", "Ga", "P", "Ga", "P", "Ga", "P", "Ga", "P", "Ga", "As", "Ga", "P", "Ga", "As", "Ga", "As", "Ga", "P", "Ga", "P", "Ga", "P"], "positions_A": [[0.021, 0.024, 0.955], [0.011, 1.399, 2.84], [1.931, 2.715, 2.84], [1.931, 4.078, 0.962], [0.021, 0.024, 4.724], [0.003, 1.384, 6.626], [1.931, 2.726, 6.626], [1.931, 4.078, 4.717], [0.013, 5.42, 0.973], [7.721, 6.839, 2.84], [1.931, 8.187, 2.84], [1.931, 9.571, 0.943], [0.013, 5.42, 4.706], [0.112, 6.728, 6.626], [1.931, 8.183, 6.626], [1.931, 9.571, 4.736], [3.841, 0.024, 0.955], [3.851, 1.399, 2.84], [5.793, 2.719, 2.84], [5.793, 4.101, 0.951], [3.841, 0.024, 4.724], [3.859, 1.384, 6.626], [5.793, 2.725, 6.626], [5.793, 4.101, 4.728], [3.849, 5.42, 0.973], [3.866, 6.839, 2.84], [5.793, 8.192, 2.84], [5.793, 9.673, 1.046], [3.849, 5.42, 4.706], [3.75, 6.728, 6.626], [5.793, 8.167, 6.626], [5.793, 9.673, 4.633], [0.021, 0.024, 8.527], [0.011, 1.399, 10.412], [1.931, 2.715, 10.412], [1.931, 4.078, 8.534], [0.021, 0.024, 12.296], [0.003, 1.384, 14.198], [1.931, 2.726, 14.198], [1.931, 4.078, 12.289], [0.013, 5.42, 8.545], [7.721, 6.839, 10.412], [1.931, 8.187, 10.412], [1.931, 9.571, 8.515], [0.013, 5.42, 12.278], [0.112, 6.728, 14.198], [1.931, 8.183, 14.198], [1.931, 9.571, 12.308], [3.841, 0.024, 8.527], [3.851, 1.399, 10.412], [5.793, 2.719, 10.412], [5.793, 4.101, 8.523], [3.841, 0.024, 12.296], [3.859, 1.384, 14.198], [5.793, 2.725, 14.198], [5.793, 4.101, 12.3], [3.849, 5.42, 8.545], [3.866, 6.839, 10.412], [5.793, 8.192, 10.412], [5.793, 9.673, 8.618], [3.849, 5.42, 12.278], [3.75, 6.728, 14.198], [5.793, 8.167, 14.198], [5.793, 9.673, 12.206], [0.008, 10.889, 16.07], [0.008, 1.326, 18.08], [1.973, 2.736, 18.12], [1.929, 4.089, 16.107], [7.724, 10.878, 20.076], [0.009, 1.326, 21.971], [1.926, 2.688, 21.935], [1.928, 4.095, 20.043], [0.003, 5.542, 16.12], [0.007, 6.86, 18.081], [1.891, 8.254, 18.073], [1.933, 9.553, 16.106], [0.041, 5.506, 20.028], [0.006, 6.859, 21.972], [1.936, 8.209, 21.979], [1.932, 9.554, 20.04], [3.853, 10.918, 16.119], [3.852, 1.326, 18.081], [5.749, 2.697, 18.075], [5.796, 4.092, 16.105], [3.862, 10.907, 20.028], [3.854, 1.327, 21.972], [5.799, 2.649, 21.977], [5.796, 4.092, 20.041], [3.86, 5.514, 16.067], [3.857, 6.854, 18.081], [5.835, 8.246, 18.079], [5.792, 9.557, 16.106], [3.821, 5.475, 20.078], [3.856, 6.861, 21.97], [5.789, 8.201, 21.973], [5.792, 9.554, 20.04], [0.008, 10.889, 23.881], [0.008, 1.326, 25.891], [1.973, 2.736, 25.931], [1.929, 4.089, 23.918], [7.724, 10.878, 27.887], [0.009, 1.326, 29.783], [1.926, 2.688, 29.747], [1.928, 4.095, 27.854], [0.003, 5.542, 23.931], [0.007, 6.86, 25.892], [1.891, 8.254, 25.885], [1.933, 9.553, 23.918], [0.041, 5.506, 27.839], [0.006, 6.859, 29.784], [1.936, 8.209, 29.79], [1.932, 9.554, 27.851], [3.853, 10.918, 23.93], [3.852, 1.326, 25.893], [5.749, 2.697, 25.886], [5.796, 4.092, 23.916], [3.862, 10.907, 27.84], [3.854, 1.327, 29.783], [5.799, 2.649, 29.788], [5.796, 4.092, 27.853], [3.86, 5.514, 23.879], [3.857, 6.854, 25.893], [5.835, 8.246, 25.89], [5.792, 9.557, 23.918], [3.821, 5.475, 27.89], [3.856, 6.861, 29.781], [5.789, 8.201, 29.784], [5.792, 9.554, 27.851]]}, "superlattice_after_relaxing": {"cell_A": [[7.724, 0.0, 0.0], [0.0, 10.924, 0.0], [0.0, 0.0, 30.767]], "symbols": ["Zn", "S", "Zn", "S", "Zn", "S", "Zn", "S", "Zn", "S", "Zn", "S", "Zn", "S", "Zn", "S", "Zn", "S", "Zn", "S", "Zn", "S", "Zn", "S", "Zn", "S", "Zn", "S", "Zn", "S", "Cd", "S", "Zn", "S", "Zn", "S", "Zn", "S", "Zn", "S", "Zn", "S", "Zn", "S", "Zn", "S", "Zn", "S", "Zn", "S", "Zn", "S", "Zn", "S", "Zn", "S", "Zn", "S", "Zn", "S", "Zn", "S", "Cd", "S", "Ga", "As", "Ga", "As", "Ga", "P", "Ga", "P", "Ga", "P", "Ga", "P", "Ga", "P", "Ga", "P", "Ga", "P", "Ga", "As", "Ga", "P", "Ga", "As", "Ga", "As", "Ga", "P", "Ga", "P", "Ga", "P", "Ga", "As", "Ga", "As", "Ga", "P", "Ga", "P", "Ga", "P", "Ga", "P", "Ga", "P", "Ga", "P", "Ga", "P", "Ga", "As", "Ga", "P", "Ga", "As", "Ga", "As", "Ga", "P", "Ga", "P", "Ga", "P"], "positions_A": [[0.005, -0.03, 0.907], [0.006, 1.309, 2.826], [1.932, 2.629, 2.785], [1.932, 4.07, 0.93], [0.021, -0.065, 4.702], [0.001, 1.283, 6.608], [1.931, 2.625, 6.589], [1.931, 3.976, 4.679], [-0.001, 5.456, 0.873], [7.722, 6.75, 2.84], [1.932, 8.085, 2.834], [1.932, 9.509, 0.959], [0.015, 5.324, 4.695], [0.111, 6.641, 6.608], [1.931, 8.096, 6.6], [1.931, 9.486, 4.714], [3.859, -0.024, 0.878], [3.857, 1.307, 2.811], [5.793, 2.63, 2.829], [5.794, 4.06, 0.966], [3.841, -0.062, 4.696], [3.86, 1.283, 6.608], [5.793, 2.624, 6.597], [5.794, 4.009, 4.713], [3.865, 5.452, 0.898], [3.866, 6.752, 2.854], [5.794, 8.093, 2.772], [5.794, 9.513, 0.904], [3.848, 5.321, 4.7], [3.75, 6.642, 6.607], [5.792, 8.086, 6.563], [5.793, 9.587, 4.558], [0.017, -0.077, 8.512], [0.01, 1.31, 10.386], [1.93, 2.627, 10.38], [1.931, 3.98, 8.496], [0.017, -0.098, 12.242], [-0.002, 1.277, 14.148], [1.926, 2.652, 14.188], [1.927, 3.985, 12.26], [0.014, 5.326, 8.523], [7.723, 6.735, 10.401], [1.931, 8.085, 10.384], [1.931, 9.475, 8.493], [0.009, 5.327, 12.282], [0.105, 6.708, 14.184], [1.932, 8.195, 14.233], [1.933, 9.478, 12.262], [3.844, -0.074, 8.518], [3.851, 1.308, 10.401], [5.793, 2.627, 10.364], [5.793, 4.009, 8.483], [3.848, -0.091, 12.272], [3.862, 1.278, 14.194], [5.795, 2.655, 14.157], [5.791, 4.008, 12.245], [3.848, 5.323, 8.517], [3.863, 6.738, 10.384], [5.793, 8.084, 10.381], [5.792, 9.566, 8.582], [3.847, 5.32, 12.248], [3.753, 6.71, 14.13], [5.788, 8.198, 14.283], [5.793, 9.56, 12.169], [0.027, 10.951, 16.152], [0.015, 1.443, 18.112], [1.974, 2.847, 18.181], [1.925, 4.082, 16.12], [7.722, 10.97, 20.096], [0.01, 1.422, 21.992], [1.926, 2.786, 21.975], [1.93, 4.203, 20.092], [0.017, 5.522, 16.214], [0.008, 6.951, 18.096], [1.89, 8.354, 18.089], [1.932, 9.603, 16.098], [0.038, 5.602, 20.052], [0.005, 6.954, 21.994], [1.936, 8.302, 22.005], [1.932, 9.643, 20.064], [3.833, 10.969, 16.227], [3.843, 1.438, 18.126], [5.746, 2.804, 18.073], [5.795, 4.124, 16.056], [3.863, 10.996, 20.058], [3.854, 1.423, 21.993], [5.8, 2.747, 21.999], [5.794, 4.186, 20.056], [3.84, 5.499, 16.128], [3.855, 6.946, 18.075], [5.835, 8.34, 18.152], [5.792, 9.699, 16.25], [3.824, 5.577, 20.091], [3.857, 6.955, 21.992], [5.789, 8.294, 22.024], [5.791, 9.642, 20.104], [0.008, 10.985, 23.904], [0.009, 1.414, 25.917], [1.975, 2.821, 25.967], [1.929, 4.181, 23.959], [7.726, 10.99, 27.929], [0.013, 1.402, 29.847], [1.928, 2.748, 29.746], [1.931, 4.189, 27.884], [0.004, 5.634, 23.947], [0.009, 6.958, 25.899], [1.894, 8.352, 25.912], [1.933, 9.649, 23.942], [0.045, 5.6, 27.834], [0.008, 6.884, 29.797], [1.936, 8.215, 29.749], [1.933, 9.653, 27.885], [3.853, 11.011, 23.945], [3.854, 1.414, 25.904], [5.75, 2.786, 25.924], [5.798, 4.182, 23.948], [3.863, 11.014, 27.858], [3.852, 1.403, 29.806], [5.799, 2.706, 29.804], [5.798, 4.188, 27.894], [3.86, 5.604, 23.9], [3.859, 6.95, 25.911], [5.836, 8.343, 25.917], [5.792, 9.655, 23.953], [3.822, 5.572, 27.909], [3.857, 6.886, 29.837], [5.791, 8.198, 29.716], [5.794, 9.654, 27.875]]}, "run_times": ["r²SCAN+rVV10 relaxation of a strained layer in VASP, 2 runs (32 atoms): 1,240 to 1,267 s each on 16 vCPUs (AMD EPYC, Intel Xeon).", "r²SCAN and HSE06 levels of a strained layer in VASP, 2 runs (32 atoms): 1,620 to 2,254 s each on 16 vCPUs (AMD EPYC, Intel Xeon).", "r²SCAN levels of a strained layer, without and with spin–orbit coupling, in VASP, 2 runs (32 atoms): 522 to 709 s each on 16 vCPUs (AMD EPYC, Intel Xeon).", "r²SCAN relaxation of the superlattice in VASP (128 atoms): 3,458 s on 60 vCPUs (AMD EPYC)."]}